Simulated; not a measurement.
{"formula": "Ni5InSe", "space_group": "P4/mmm", "property": "electric field gradients and quadrupole couplings", "method": {"name": "r²SCAN", "program": "our DFT code", "known_error": "In our tests on 74 crystals, 83 quadrupole couplings of various elements lay typically 10% from the measured ones, and within 25% four times in five, though small ones can be far off."}, "notes": ["The gradients are for atoms at rest. Vzz is the tensor's principal value of largest size. A coupling is the size of eQVzz/h, for the isotope's tabulated quadrupole moment Q (Stone, IAEA, INDC(NDS)-0833, 2021). A site's number counts its element's sites in the structure's order.", "Spin–orbit coupling is left out, which can move the gradients at and beside In. In our tests it moved some heavy elements' by next to nothing, and Bi's in Bi₂Se₃ by over half."], "caution": "Some of these results are doubtful; see the notes after them.", "values": {"sites": {"Ni1": {"Vzz_1e21_V_per_m2": 0.39, "asymmetry": 0.0, "isotope": "61Ni", "quadrupole_coupling_size_MHz": 1.55, "highest_NQR_line_MHz": 0.773}, "Ni2": {"Vzz_1e21_V_per_m2": -2.42, "asymmetry": 0.2, "isotope": "61Ni", "quadrupole_coupling_size_MHz": 9.49, "highest_NQR_line_MHz": 4.78}, "In": {"Vzz_1e21_V_per_m2": -2.48, "asymmetry": 0.0, "Vzz_axis": "along c", "isotope": "115In", "quadrupole_coupling_size_MHz": 46.2, "highest_NQR_line_MHz": 7.7}, "Se": {"Vzz_1e21_V_per_m2": 5.04, "asymmetry": 0.0}}}, "structure": {"cell": {"a": 3.719, "c": 6.561}, "sites": [["Ni", "1a", 0, 0, 0], ["Ni", "4i", 0, 0.5, 0.282], ["In", "1c", 0.5, 0.5, 0], ["Se", "1b", 0, 0, 0.5]], "relaxed_in": "r²SCAN", "starting_structure": "a guess, made by putting other elements into another crystal's structure, and relaxing or resizing it with learned potentials"}, "ground_state": {"method": "r²SCAN", "program": "our DFT code", "energy_above_hull_meV_per_atom": 118, "magnetic_order": "none"}, "notes_on_the_results": {"notes": ["By Löwdin's projections, In's p orbital along the axis of Vzz holds 0.97 electrons, and the two across it 0.86 each on average. These counts move charge from anions to cations, so they compare only between sites with like neighbours, and to about 0.03 electron. In our tests an imbalance of under 0.2 electron followed the gradient poorly.", "The gradient at Ni1 and Ni2 is less sure than the known error says. In our repeats of gradients over 0.3 × 10²¹ V/m² that passed our other checks, our DFT code's and VASP's sizes differed by over a quarter at 17 of 48 sites of Ni and 12 of 44 of Ir, against 4% of all others.", "At Ni1, Ni2 and Se, a coarser mesh of k-points may change the gradient by up to a quarter, or by 0.04 × 10²¹ V/m² where it is small."]}, "run_times": {"this_property": ["Our DFT code, r²SCAN single point with electric field gradients (7 atoms, 4,356 k-points): 21 s on 16 vCPUs (Intel Xeon).", "Our DFT code, r²SCAN single point with electric field gradients (7 atoms, 2,016 k-points): 17 s on 4 vCPUs (AMD EPYC).", "Our DFT code, r²SCAN single point (7 atoms, 968 k-points): 13 s on 4 vCPUs (AMD EPYC).", "Together these used 7.6 vCPU-minutes."]}}